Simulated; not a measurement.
{"material": "amorphous Ge₅Te₈₁Se₁₄", "family": "infrared chalcogenide glasses", "design": {"base": "Te", "second": "Se", "second_percent": 14, "third": "Ge", "third_percent": 5, "fourth": null, "fourth_percent": 0}, "nominal_atomic_percent": {"Ge": 5.0, "Se": 14.0, "Te": 81.0}, "method": "One cell of this glass, which learned potentials quenched from the melt and DFT then relaxed. One cell's values scatter about the glass's. The melts were cooled under a load, which was chosen to bring six trial glasses near their measured densities. So fast a quench leaves more disorder than a real glass has, and the composition may really crystallise or unmix. VASP then calculated the cells in r²SCAN+rVV10 at one k-point, without spin. A cell counts as relaxed if no force is over 0.15 eV/Å. A learned potential proposes how the ions follow a strain or a field, and directions in which it slides are pinned. That can leave one cell's modulus a fifth too high. The moduli are Voigt's averages, an upper bound. Neighbours are counted within 0.4 Å of the sum of their covalent radii but not across four-membered rings, and their means are over the atoms. The mean bond length averages each kind of bond's median. The formation energy is from the elements' crystals and molecules, whose runs had their own cutoff and k-meshes, with no correction. The electrons' responses are plain r²SCAN's. The spectrum is of independent electrons on a finer mesh, with the empty bands raised by HSE06's shift. Tauc's line is fitted where α is 100,000 to 400,000 per cm. The index is at 1550 nm, from that spectrum alone. The index leaves out the defects' absorption, below the Tauc gap or under 0.25 eV in r²SCAN. A nearly gapless cell's index can be a fifth from the others'.", "check_against_measurements": {"summary": "Against measurements on chalcogenide films and glasses, this method's mean error, and its root-mean-square error in a change, were: density 3% low and 4% (32 cases, and 1 with no value); Young's modulus 14% low and 20% (32 cases); index 7% high and 11% (18 cases); dielectric constant κ 4% high and 24% (8 cases, and 2 with no value); Tauc gap 22% low and 29% (27 cases). Over amorphous materials of all sorts, they were 1% high and 2% for 50 bond lengths, and 1% high and 13% for 53 coordination numbers. Between like materials the Tauc gap did no better than predicting no change. There were too few cases to judge dielectric constant κ. No formation energy or thermal conductivity was compared.", "properties": {"density": {"bar": "met", "least_change_taken_as_resolved": "10%"}, "Young's modulus": {"bar": "missed, with an error in a change of 20%, against a bar of 13% and 44% for predicting no change", "least_change_taken_as_resolved": "22%"}, "refractive index": {"bar": "missed, with an error in a change of 11%, against a bar of 3.5% and 22% for predicting no change", "least_change_taken_as_resolved": "13%"}, "mean bond length": {"bar": "missed, with an error in a change of 2.7% among films, against a bar of 2% and 22% for predicting no change", "least_change_taken_as_resolved": "4%"}, "mean coordination number": {"bar": "missed, with an error in a change of 13% (15% among films), against a bar of 10% and 69% for predicting no change", "least_change_taken_as_resolved": "17%"}}, "failed": {"Tauc gap, between like materials": "an error in a change of 29%, against a bar of 9% and 24% for predicting no change"}}, "atoms_in_the_cell": {"Ge": 5, "Se": 14, "Te": 81}, "density_g_per_cm3": 5.487, "youngs_modulus_gpa": 17.362, "mean_coordination": 2.3, "mean_bond_length_angstrom": 2.741, "formation_energy_ev_per_atom": 0.093, "bulk_modulus_gpa": 13.861, "shear_modulus_gpa": 6.723, "failures": [], "structure_from_the_learned_potential": {"cubic_cell_side_angstrom": 15.113, "positions_angstrom": {"Ge": [[10.532, 12.161, 7.373], [10.642, 7.709, 1.865], [7.335, 11.582, 8.523], [14.566, 11.73, 7.605], [4.782, 3.679, 0.554]], "Se": [[1.516, 11.638, 6.537], [7.128, 3.408, 0.169], [9.158, 13.017, 9.152], [9.27, 12.302, 5.347], [0.164, 6.478, 12.174], [13.658, 9.538, 7.823], [12.588, 11.308, 10.471], [10.618, 9.801, 7.994], [9.714, 9.136, 0.207], [8.295, 9.629, 7.466], [9.049, 12.567, 0.054], [2.758, 14.854, 2.065], [4.303, 3.624, 2.822], [10.681, 4.315, 4.378]], "Te": [[13.283, 8.634, 5.311], [9.31, 8.012, 4.144], [11.708, 12.621, 12.54], [1.481, 0.891, 5.737], [15.098, 12.264, 2.986], [4.233, 7.552, 1.784], [7.85, 0.397, 12.769], [7.044, 0.791, 9.467], [0.352, 15.003, 13.682], [11.91, 1.99, 14.149], [13.871, 1.263, 4.134], [6.484, 6.438, 12.661], [13.151, 1.688, 8.395], [8.149, 10.078, 12.11], [12.38, 14.947, 10.727], [13.04, 4.143, 9.664], [11.136, 10.5, 4.498], [6.743, 13.598, 3.396], [3.898, 5.829, 14.541], [7.573, 0.925, 6.311], [1.951, 10.594, 11.819], [1.311, 6.346, 3.84], [5.928, 3.345, 9.314], [1.922, 9.066, 0.626], [5.454, 8.58, 7.946], [0.961, 5.222, 10.019], [10.996, 3.387, 1.983], [2.748, 5.149, 5.833], [8.384, 6.918, 10.571], [11.788, 8.343, 13.017], [12.762, 13.402, 6.682], [3.599, 9.118, 13.52], [3.472, 12.871, 12.922], [3.539, 6.367, 10.281], [5.339, 11.969, 1.738], [1.473, 12.837, 0.593], [6.851, 11.832, 14.122], [10.633, 6.08, 11.92], [10.141, 1.673, 7.407], [1.3, 8.949, 4.822], [3.934, 9.675, 4.113], [0.297, 1.516, 11.422], [13.182, 8.096, 2.28], [5.657, 12.814, 6.922], [7.905, 1.948, 3.694], [13.0, 10.977, 1.168], [6.947, 3.646, 12.726], [13.256, 4.018, 5.375], [5.32, 1.031, 2.952], [2.788, 8.43, 8.616], [10.505, 1.679, 11.702], [9.426, 3.888, 8.952], [3.599, 12.959, 8.738], [4.242, 1.46, 6.181], [7.261, 10.094, 2.859], [14.85, 12.523, 10.125], [7.046, 8.327, 0.785], [3.326, 1.747, 14.454], [9.949, 5.567, 0.625], [3.406, 2.407, 8.721], [14.451, 1.151, 1.043], [2.448, 3.235, 12.155], [13.885, 8.462, 11.162], [8.766, 0.023, 0.267], [9.752, 5.892, 7.062], [12.438, 13.742, 0.316], [0.991, 3.385, 1.377], [11.099, 0.834, 4.028], [13.492, 4.259, 13.253], [7.859, 5.549, 3.393], [7.111, 5.104, 6.044], [5.963, 10.645, 10.573], [12.886, 6.044, 7.503], [4.737, 14.549, 10.786], [0.732, 3.563, 6.943], [5.409, 7.522, 5.347], [14.968, 10.721, 14.137], [14.284, 5.312, 0.54], [2.329, 13.518, 4.271], [10.971, 13.558, 2.74], [5.372, 14.827, 14.275]]}}, "structure_relaxed_by_dft": {"cubic_cell_side_angstrom": 15.286, "positions_angstrom": {"Ge": [[10.859, 12.216, 7.25], [10.75, 7.563, 1.872], [7.654, 11.682, 8.565], [14.781, 11.739, 7.818], [4.886, 3.911, 0.571]], "Se": [[1.652, 11.692, 6.897], [7.145, 3.321, 0.002], [9.517, 13.105, 9.066], [9.456, 12.759, 5.396], [0.235, 6.515, 12.612], [13.944, 9.543, 8.085], [12.761, 11.303, 10.676], [10.767, 9.847, 7.736], [9.739, 8.899, 0.141], [8.448, 9.816, 7.251], [9.025, 12.797, 15.04], [2.097, 14.948, 2.352], [4.488, 3.955, 2.856], [10.432, 4.344, 4.391]], "Te": [[13.265, 8.908, 5.523], [9.307, 8.039, 4.019], [11.211, 12.526, 12.412], [1.587, 0.58, 6.18], [14.728, 12.165, 2.846], [3.814, 7.944, 2.139], [8.311, 0.426, 12.511], [7.006, 1.016, 9.296], [1.073, 14.867, 13.66], [12.305, 1.916, 14.54], [14.256, 1.06, 4.709], [6.53, 6.518, 12.886], [13.187, 1.803, 8.456], [9.077, 9.849, 11.733], [12.46, 0.329, 10.778], [13.098, 4.255, 9.912], [10.943, 11.798, 3.535], [6.69, 13.846, 3.286], [4.081, 6.034, 14.632], [7.622, 1.244, 6.154], [2.187, 10.832, 11.782], [1.114, 6.213, 4.07], [5.913, 3.59, 9.372], [1.848, 9.19, 0.215], [5.558, 8.612, 7.858], [0.987, 5.412, 10.342], [11.105, 3.174, 2.092], [2.772, 5.397, 6.069], [8.703, 7.151, 10.901], [11.642, 8.436, 13.678], [13.115, 13.387, 6.654], [3.915, 9.525, 13.668], [3.545, 13.462, 13.242], [3.573, 6.468, 10.466], [5.421, 12.001, 1.731], [1.668, 12.697, 1.185], [6.636, 12.164, 14.408], [10.992, 6.137, 12.233], [10.143, 1.763, 7.322], [0.685, 8.867, 4.714], [3.838, 9.874, 4.141], [0.899, 1.391, 11.62], [13.228, 8.033, 2.514], [5.851, 12.998, 7.166], [7.912, 2.024, 3.417], [13.088, 10.858, 0.921], [6.898, 3.77, 12.738], [13.746, 3.671, 5.851], [5.241, 1.172, 3.022], [3.026, 8.617, 8.805], [10.437, 2.015, 11.7], [9.544, 3.968, 8.953], [3.915, 13.263, 9.061], [4.234, 1.564, 6.184], [7.512, 10.021, 2.789], [14.927, 12.665, 10.335], [6.452, 8.191, 1.034], [3.271, 1.935, 14.945], [9.998, 5.342, 0.719], [3.424, 2.478, 8.8], [14.366, 1.016, 0.954], [2.566, 3.446, 12.664], [14.223, 8.565, 11.704], [9.023, 0.078, 15.188], [9.992, 6.036, 7.215], [12.716, 13.262, 14.559], [0.572, 3.337, 1.495], [11.443, 0.705, 4.422], [13.705, 4.114, 13.426], [8.077, 5.179, 3.636], [6.979, 5.124, 6.188], [6.644, 10.849, 10.85], [12.9, 6.099, 7.859], [5.131, 14.968, 10.98], [0.931, 3.642, 7.398], [5.381, 7.481, 5.292], [15.284, 10.528, 13.484], [14.103, 5.263, 0.654], [1.901, 13.436, 4.743], [11.293, 14.288, 2.281], [5.308, 0.016, 14.572]]}}, "run_times": ["melt and quench on a learned NEP in LAMMPS, and an anneal on PET-MAD-S 1.6, 6 runs (100 atoms): 597 to 1,210 s each on 4 vCPUs (AMD EPYC, Intel Xeon).", "r²SCAN+rVV10 relaxation in VASP, 6 runs (100 atoms): 1,257 to 4,182 s each on 16 vCPUs (AMD EPYC, Intel Xeon).", "a step, with no result, 4 runs: 94 to 164 s each on 16 vCPUs (AMD EPYC).", "r²SCAN+rVV10 elastic constants in VASP, 6 runs (100 atoms): 1,340 to 2,456 s each on 16 vCPUs (AMD EPYC, Intel Xeon).", "HSE06 levels in VASP, 4 runs (100 atoms): 210 to 308 s each on 16 vCPUs (AMD EPYC, Intel Xeon).", "r²SCAN optical spectrum in VASP, 4 runs (100 atoms): 820 to 969 s each on 16 vCPUs (AMD EPYC)."]}